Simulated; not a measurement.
{"formula": "C10H16Br2N2O2S", "space_group": "P-1", "property": "band gap", "method": {"name": "HSE06, without phonons or spin–orbit coupling, but for the values that name the coupling", "program": "dft", "known_error": "In our tests on crystals of molecules or rare-gas atoms, HSE06's gap was 2 to 4.6 eV narrower than our G₀W₀'s and 3.8 narrower than one measured band gap, though 0.3 above one edge of absorption."}, "notes": ["Coordinates of k are in the reciprocal axes of the conventional cell."], "structure": {"cell": {"a": 7.161, "b": 9.379, "c": 10.036, "alpha": 87.11, "beta": 75.67, "gamma": 82.54}, "sites": [["C", "2i", 0.0547, 0.1927, 0.1703], ["C", "2i", 0.1285, 0.8354, 0.5924], ["C", "2i", 0.147, 0.3, 0.2306], ["C", "2i", 0.1782, 0.6753, 0.5569], ["C", "2i", 0.1791, 0.5079, 0.8091], ["C", "2i", 0.2149, 0.8229, 0.114], ["C", "2i", 0.2174, 0.9444, 0.791], ["C", "2i", 0.2611, 0.692, 0.0258], ["C", "2i", 0.3623, 0.5755, 0.8086], ["C", "2i", 0.3877, 0.8413, 0.819], ["H", "2i", 0.002, 0.8777, 0.5535], ["H", "2i", 0.0762, 0.8155, 0.1873], ["H", "2i", 0.0724, 0.5225, 0.9068], ["H", "2i", 0.1335, 0.9982, 0.8841], ["H", "2i", 0.1415, 0.6571, 0.4604], ["H", "2i", 0.2165, 0.2563, 0.3122], ["H", "2i", 0.2158, 0.9262, 0.0606], ["H", "2i", 0.2464, 0.3538, 0.1503], ["H", "2i", 0.2175, 0.3929, 0.7914], ["H", "2i", 0.2506, 0.8913, 0.5384], ["H", "2i", 0.2714, 0.0266, 0.7154], ["H", "2i", 0.3313, 0.6363, 0.5462], ["H", "2i", 0.447, 0.5976, 0.7052], ["H", "2i", 0.4517, 0.4933, 0.8543], ["H", "2i", 0.4658, 0.8952, 0.8785], ["H", "2i", 0.4885, 0.812, 0.7209], ["O", "2i", 0.1031, 0.1682, 0.0462], ["O", "2i", 0.2306, 0.5732, 0.0799], ["N", "2i", 0.0889, 0.866, 0.7386], ["N", "2i", 0.331, 0.7067, 0.8885], ["S", "2i", 0.0364, 0.5613, 0.682], ["Br", "2i", 0.3057, 0.2625, 0.5386], ["Br", "2i", 0.4062, 0.8146, 0.2262]], "relaxed_in": "r²SCAN+rVV10", "starting_structure": "a measured one from the Crystallography Open Database"}, "values": {"band_gap_eV": 4.8, "gap_type": "direct", "valence_top_at": "zone-boundary point k = (0, 0.5, 0.5)", "conduction_bottom_at": "zone-boundary point k = (0, 0.5, 0.5)", "least_direct_gap_eV": 4.8, "band_gap_with_spin_orbit_eV": 4.7}, "ground_state": {"method": "r²SCAN+rVV10", "program": "dft", "energy_above_hull_meV_per_atom": 224, "band_gap_eV": 3.88, "magnetic_order": "none"}, "notes_on_the_results": {"notes": ["The valence bands are as high at the zone-boundary point k = (0, 0.5, 0), to within 0.01 eV.", "The gap with spin–orbit coupling is HSE06's, less the 0.10 eV that the coupling takes from the gap in r²SCAN on this structure."]}, "run_times": {"this_property": ["HSE06 single point with band energies (66 atoms, 12 k-points, bands at 6 k-points): 31 s on 32 vCPUs (AMD EPYC).", "r²SCAN single point, 2 runs (66 atoms): 9 s (18 k-points) and 18 s (60 k-points) on 16 vCPUs (AMD EPYC).", "r²SCAN single point with band energies, 3 runs (66 atoms, 18 k-points): from 12 s (bands at 15 k-points) to 34 s (bands at 96 k-points) on 16 vCPUs (AMD EPYC), summing to 65 s.", "r²SCAN+SOC single point with band energies (66 atoms, 18 k-points, with a search for the band edges over many further k-points): 30 s on 16 vCPUs (AMD EPYC).", "Together these used 49 vCPU-minutes.", "Of these, the runs added for a study of the band edges with spin–orbit coupling (methods run: r²SCAN, r²SCAN+SOC) used 33 vCPU-minutes.", "A calculation may also rest on runs that weren't added for it."]}}